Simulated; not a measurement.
{"formula": "GaAl2Ge", "space_group": "R3m", "property": "optical response and colour of a metal", "method": {"name": "r²SCAN", "program": "dft", "known_error": "In our tests on 21 metals, its reflectance near 633 nm missed the measured one by 4 percentage points in the median, but by 19 to 28 in copper, TiN and AuAl₂, and in an earlier test by 38 in VN."}, "notes": ["The spectrum is that of independent particles, without local fields or spin–orbit coupling. The free electrons' damping isn't calculated, but taken as 0.1 eV. The transitions between bands are smeared by 0.1 eV, and their lifetimes, which would smooth peaks and dips, are left out.", "A reflectance is a flat surface's at normal incidence, and the colour is that of its mirror reflection in daylight. They and ε are means over polarisations. The film is free-standing and has that mean ε, and the sunlight is AM1.5G. The sphere is far smaller than the wavelength, and a value for a range is a mean over photon energy. The dip is the lowest clear local minimum from 390 to 750 nm, and its place is only rough.", "The lowest plasmon is taken as the first energy at which ε₁ rises through zero with an ε₂ under 2, or under 5 if that zero is sharp. The strongest peak of energy loss can lie far higher. Over 8 eV ε₁ often grazes zero, so the plasmon can be many eV wide, and another zero could have counted. Its energy hasn't been tested against measurement."], "structure": {"cell": {"a": 4.001, "c": 16.311}, "sites": [["Ga", "3a", 0, 0, 0], ["Al", "3a", 0, 0, 0.4149], ["Al", "3a", 0, 0, 0.5846], ["Ge", "3a", 0, 0, 0.8383]], "relaxed_in": "r²SCAN", "starting_structure": "a calculated one from the Alexandria database"}, "values": {"unscreened_plasma_energy_of_free_electrons_eV": 6.73, "least_unscreened_plasma_energy_over_polarisations_eV": 6.38, "polarisation_of_plasmon_and_onset": "none, as they are those of the mean ε", "lowest_plasmon_eV": 15.07, "interband_onset_eV": null, "reflectance_percent": {"450 nm": 63, "550 nm": 64, "633 nm": 72, "650 nm": 70}, "permittivity_at_633_nm": {"ε1": -20, "ε2": 49}, "dip_in_reflectance": {"wavelength_nm": 500, "reflectance_percent": 62}, "interband_ε2": {"0.5 eV": 25, "0.75 eV": 28, "1 eV": 37, "1.25 eV": 52, "1.5 eV": 38, "2 eV": 43, "3 eV": 28, "5 eV": 4.7}, "plasmonic_quality_−ε1/ε2_at_633_nm": 0.41, "colour_CIELAB": {"L*": 85, "a*": 5, "b*": 2, "C*": 5}, "sunlight_absorbed_by_an_opaque_piece_percent": 31, "daylight_through_a_10_nm_film_percent": 12, "width_of_hyperbolic_range_eV": 0.0, "absorption_of_a_small_sphere_in_water_um2_per_um3": {"400 to 700 nm": 8.4, "700 to 1350 nm": 3.6}, "mean_interband_ε2_from_800_to_2500_nm": 38}, "ground_state": {"method": "r²SCAN", "program": "dft", "energy_above_hull_meV_per_atom": 112, "magnetic_order": "none"}, "notes_on_the_results": {"notes": ["The free electrons' plasma energy is 6.73 eV (6.9 across c and 6.4 along c). The mean ε₁ first rises through zero at 0.98 eV, but with an ε₂ of 41 that is too damped to count as a plasmon. The lowest zero that is sharp, or has little loss, is the plasmon at 15.07 eV.", "Up to 8 eV, the mean ε₂ of the transitions between bands has local peaks of 53 at 1.2 eV and 56 at 1.8 eV. It is already over 1 at 0.3 eV, the lowest energy that is looked at, so no onset is given. A clear window, in which it stays under 1 just above the plasmon, is looked for only where the plasmon lies under 5 eV.", "At 633 nm, by axis, ε is −11 + 30i across c and −38 + 88i along c. Depending on the polarisation, it reflects 67% across c and 80% along c, a contrast of 13 points.", "Between 0.5 and 5 eV, a small sphere of it in water absorbs with its most prominent peak at 2.40 eV, where its cross-section for each volume is 10 μm² per μm³ and ε is −0.51 + 19i for the polarisation that absorbs most. By 5 eV that cross-section has risen further, to 42. The sphere's plasmon needs ε₁ near −3.5 and a small ε₂.", "From 0.72 eV to 1.84 eV, ε₁ is negative for one polarisation and positive for another, and that is the widest of several such stretches. But to count as hyperbolic it has to be larger in size than ε₂ in both, and no such range is 0.05 eV wide. Within that stretch it comes nearest at 0.88 eV, where ε is −34 + 34i across c and 36 + 44i along c."]}, "run_times": {"this_property": ["r²SCAN single point with independent-particle optics (4 atoms, 864 k-points, 41 bands, k·p interpolation between the k-points): 47 s on 4 vCPUs (AMD EPYC)."]}}